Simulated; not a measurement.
{"formula": "KYVBr6", "space_group": "P-31c", "property": "magnetic ground state among collinear orders", "method": {"name": "r²SCAN+U+rVV10 (U = 1 eV on V)", "program": "dft", "known_error": "On oxides and halides with a U in our tests, it told rightly whether a magnet has a net moment or is an antiferromagnet in 158 of 184, missed measured ordered moments by 0.3 μB on average, and gave an order to 10 of 11 that really have none. Its competing phases and elements may have used any of our builds. Put on one zero, their energies agreed within 0.13 meV per atom in nine of ten, but about one magnetic run in fifty ended in another state."}, "notes": ["The moments are spins alone, and a site's is that within a sphere whose radius is about 0.4 of its atom's shortest bond.", "In our tests on five chlorides and bromides, the gap in r²SCAN with a U was up to 1.5 eV too narrow."], "caution": "Some of these results are doubtful; see the notes after them.", "values": {"magnetic_order": "ferromagnetic", "kind_of_order_is_decided_in_this_method": false, "net_moment_μB_per_formula_unit": 3.0, "magnetisation_T": 0.12, "site_moments_μB": {"V": 2.6}, "list_of_orders": [{"order": "parallel spins", "energy_meV_per_magnetic_atom": 0}, {"order": "spins opposed in none of the V–V pairs at 7.01 Å and half at 8.08 Å", "energy_meV_per_magnetic_atom": 0.0}, {"order": "spins opposed in none of the V–V pairs at 7.01 Å and all at 8.08 Å", "energy_meV_per_magnetic_atom": 0.0}, {"order": "spins opposed in 2/3 of the V–V pairs at 7.01 Å and 1/3 at 8.08 Å", "energy_meV_per_magnetic_atom": 0.3}]}, "structure": {"cell": {"a": 7.011, "c": 13.975}, "sites": [["K", "2b", 0, 0, 0], ["Y", "2c", "1/3", "2/3", 0.25], ["V", "2d", "2/3", "1/3", 0.25], ["Br", "12i", 0.0146, 0.3737, 0.6378]], "relaxed_in": "r²SCAN+U+rVV10 (U = 1 eV on V)", "starting_structure": "a calculated one from the Alexandria database"}, "ground_state": {"method": "r²SCAN+U+rVV10", "program": "dft", "energy_above_hull_meV_per_atom": 30}, "notes_on_the_results": {"notes": ["By their coarse meshes of k-points, the list's energies can be several meV off.", "The magnetic order is undecided, since the lowest states are too close to rank with confidence. One of them has opposed spins and no net moment, and the values are for another. The spins lie 7.0 Å or more apart and hardly couple, so they would be paramagnetic at all but the lowest temperatures.", "This is the lowest state found from seven collinear starts. The list's distances and energies, per V, are from rougher runs with fewer k-points, on the structure relaxed from parallel spins. The list leaves out further states, from +0.3 up."]}}